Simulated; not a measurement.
{"formula": "Sr2Rh2Cu", "space_group": "Immm", "property": "magnetic moments under pressure", "method": {"name": "r²SCAN, from cells of slightly less and more volume with the shape and atoms relaxed, at 0 K", "program": "dft", "known_error": "In our tests of r²SCAN on three strongly magnetic metals, the net moment's fall with pressure was within 12% of the measured one in two of them, but three times too small in YFe₂, and in 29 crystals whose d ln m/d ln V was 1 or more, another meta-GGA found no magnetic order in half, and typically differed by a factor of two in the rest."}, "notes": ["The remaining notes are on the crystal's structure and ground state.", "r²SCAN can give a metal moments that are too large, or that the real one lacks, and can choose the wrong order."], "caution": "The crystal's structure or ground state is in some doubt; see the notes after the results.", "structure": {"cell": {"a": 4.464, "b": 5.271, "c": 9.416}, "sites": [["Sr", "4i", 0, 0, 0.306], ["Rh", "4g", 0, 0.2536, 0], ["Cu", "2b", 0, 0.5, 0.5]], "relaxed_in": "r²SCAN", "starting_structure": "a calculated one from the Alexandria database"}, "values": {"log_moment_slope_with_log_volume": 2.24, "hydrostatic_bulk_modulus_GPa": 67.8}, "ground_state": {"method": "r²SCAN", "program": "dft", "energy_above_hull_meV_per_atom": 20, "magnetic_order": "antiferromagnetic"}, "notes_on_the_results": {"notes": ["With 2% less and more volume (steps of 0.02 in ln V), and the shape and atoms relaxed, in the same magnetic order, the pressure changes by +1.42 and −1.29 GPa, which is a bulk modulus of 67.8 GPa. Each 1% of volume changes a by 0.37%, b by 0.13% and c by 0.50%.", "The integral of the spin density's size, which is 0.25 μB per atom, changes by −4.54% when squeezed and by +4.44% when stretched, so d ln m/d ln V is 2.24.", "The remaining notes are on the crystal's structure and ground state.", "The ground state leaves out spin–orbit coupling, which is strong on Rh, and can change or remove the moments, and with them the order and any gap."]}, "run_times": {"this_property": ["r²SCAN relaxation in a fixed cell, 7 runs (10 atoms, 400 k-points, spin-polarised): from 25 s (1 step) to 53 s (4 steps) on 16 vCPUs (AMD EPYC), summing to 4.5 min."]}}